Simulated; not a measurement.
{"formula": "EuPaI6", "space_group": "C2/c", "property": "relaxed structure and formation energy", "method": {"name": "r²SCAN+rVV10", "program": "dft", "known_error": "On compounds of Pa to Cm in our tests, with or without rVV10, it missed over 50 measured formation enthalpies by 0.07 to 0.08 eV per atom and 147 volumes by 2.2% on average. Its competing phases and elements may have used any of our builds. Put on one zero, their energies agreed within 0.13 meV per atom in nine of ten, but about one magnetic run in fifty ended in another state."}, "notes": ["A learned potential took the relaxation's first steps, and DFT finished it. No distortion of lower symmetry was looked for, except any that an order of spins or orbitals brings, so the crystal may be unstable against one.", "The values with spin–orbit coupling rest on a further run, with no atom moved and the spins started along c. All the others leave it out. With Pa to Cm we haven't tested the coupling's effect on the formation energy against measurement, and it can differ much between functionals and between programs.", "The hull is built from a list of measured and predicted phases of these elements, in the same method. Most of those were relaxed by a learned potential and then loosely by DFT, which in a few left the potential's cell as it was.", "In our tests the cohesive energies of Th to Cm missed by up to 1 eV per atom.", "A label such as I1 counts that element's sites, in the structure's order.", "Through its 6 I, Eu shares edges with 3 Pa. Through its 6 I, Pa shares edges with 3 Eu.", "Our list of phases has no other structure of this formula, so none was compared.", "Few compounds of Pa have been made, so a missing competing phase is likelier than usual.", "r²SCAN can make the volume of a compound of divalent Eu 5% too small.", "A partly filled 5f shell has several states in r²SCAN, and a calculation can end in one that is up to 0.1 eV per atom above the lowest, with another gap and another ranking of the magnetic orders.", "The moments on protactinium are the spins alone, without the orbital moment, which opposes the spin and is usually as large or larger. The real moments on protactinium, and their order, may be quite different, or they may vanish.", "Protactinium has no stable isotope, so this crystal is radioactive.", "Its band edges weren't searched for again with spin–orbit coupling, so its gap with that may be too wide. Its two gaps alone don't show whether spin–orbit coupling has inverted the bands.", "With spin–orbit coupling a gap in r²SCAN+rVV10 is usually too narrow, unless the bands are inverted, so it needn't be nearer the real one than the gap without.", "r²SCAN+rVV10 can choose the wrong magnetic order, or give one to a crystal that really has none."], "caution": "Some of these results are doubtful; see the notes after them.", "values": {"formation_energy_eV_per_atom": -1.414, "energy_above_hull_meV_per_atom": 0, "cohesive_energy_eV_per_atom": 3.66, "band_gap_eV": 0.55, "gap_is_direct": true, "least_direct_gap_eV": 0.55, "density_g_per_cm3": 5.22, "volume_Å3_per_atom": 45.5, "magnetic_order": "ferromagnetic", "kind_of_order_is_decided_in_this_method": false, "net_moment_μB_per_formula_unit": 8.0, "formation_energy_with_spin_orbit_eV_per_atom": -1.398, "band_gap_with_spin_orbit_eV": 0.26, "dimensions_of_bonding": 2, "is_polar": false, "nearest_neighbours_Å": {"Pa–I": 3.04, "Eu–I": 3.19}, "neighbours": {"Eu": "6 I (2 at 3.19, 2 at 3.20 and 2 at 3.21 Å) [EuI₆ octahedron, angles 86 to 93°]", "Pa": "6 I (2 at 3.04 and 4 at 3.05 Å) [PaI₆ octahedron]", "I1": "1 Pa at 3.05 Å and 1 Eu at 3.21 Å", "I2": "1 Pa at 3.04 Å and 1 Eu at 3.19 Å", "I3": "1 Pa at 3.05 Å and 1 Eu at 3.20 Å"}, "lowest_mixture_of_other_formulas": [{"formula": "PaI4", "space_group": "P2_1/c", "share_of_atoms": 0.625, "formation_energy_eV_per_atom": -1.122, "structure_is_by_analogy": true}, {"formula": "EuI2", "space_group": "Pnma", "share_of_atoms": 0.375, "formation_energy_eV_per_atom": -1.856, "structure_is_from": "the Materials Project"}], "energy_above_that_mixture_meV_per_atom": -17}, "structure": {"cell": {"a": 7.763, "b": 13.396, "c": 14.238, "beta": 100.5}, "sites": [["Eu", "4e", 0, 0.0829, 0.25], ["Pa", "4e", 0, 0.4165, 0.25], ["I", "8f", 0.118, 0.2579, 0.1218], ["I", "8f", 0.1147, 0.422, 0.6245], ["I", "8f", 0.1389, 0.0851, 0.6221]], "relaxed_in": "r²SCAN+rVV10", "before_relaxation": {"source": "a guess, made by putting other elements into another crystal's structure, and relaxing or resizing it with learned potentials", "space_group": "C2/c", "cell": {"a": 8.048, "b": 13.889, "c": 15.541, "beta": 101.38}, "sites": [["Eu", "4e", 0, 0.084, 0.25], ["Pa", "4e", 0, 0.4181, 0.25], ["I", "8f", 0.1003, 0.2596, 0.1336], ["I", "8f", 0.1198, 0.4305, 0.6341], ["I", "8f", 0.1469, 0.0761, 0.6339]]}}, "notes_on_the_results": {"notes": ["The strongest bonds, judged by their lengths, form layers, and the shortest contact between those is I–I at 4.22 Å.", "The formation energy is relative to distorted bcc Eu (antiferromagnetic in r²SCAN+rVV10), tetragonal Pa and solid I₂.", "The magnetic order is undecided, since the lowest states are too close to rank with confidence.", "The band gap is direct, at the zone-boundary point k = (0.5, 0.5, 0). Both edges of the gap belong to the majority spin. The valence bands are as high at a point near k = (0.64, 0, 0.11), to within 0.01 eV. r²SCAN puts europium's filled 4f states too high, so the real gap may be much wider than r²SCAN's. r²SCAN puts the filled 5f levels of protactinium too high and the empty ones too low, so the real gap may be much wider than r²SCAN's, as it was by 1.5 to 2 eV in our tests of three dioxides. Here k is in the reciprocal axes of the conventional cell."]}, "run_times": {"relaxation_and_ground_state": ["The learned potential PET-OMat, first guess at the structure, which DFT may not use (16 atoms): 7 s on 4 vCPUs (AMD EPYC).", "r²SCAN+rVV10 single point, 36 runs (spin-polarised): from 20 s (16 atoms, 12 k-points) to 1.9 min (64 atoms, 8 k-points, light settings) on 16 vCPUs (Intel Xeon), summing to 27 min.", "r²SCAN+rVV10 relaxation, 4 runs (16 atoms, spin-polarised): from 27 s to 1.9 min (both of those: 60 k-points, 2 steps) on 16 vCPUs (Intel Xeon), summing to 4.6 min.", "r²SCAN+rVV10 single point with band energies, 3 runs (16 atoms, spin-polarised): from 39 s (24 k-points, bands at 15 k-points) to 2.6 min (60 k-points, bands at 70 k-points) on 16 vCPUs (Intel Xeon), summing to 5.0 min.", "r²SCAN+rVV10+SOC single point with band energies (16 atoms, 24 k-points, bands at 15 k-points): 1.9 min on 16 vCPUs (Intel Xeon).", "Together these used 10 vCPU-hours."]}}